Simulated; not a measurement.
{"material": "TaN on BeTe(001)", "family": "semiconductors under one contact", "design": {"semiconductor": "BeTe", "face": "(001)", "contact": "TaN"}, "name": "TaN on BeTe(001)", "semiconductor": "BeTe", "semiconductor_face": "(001)", "contact": "TaN", "contact_structure": "rock salt", "contact_space_group": "Fm-3m", "spin": "none, so any magnetic order is left out", "terminating_element": null, "segregated_element": null, "method": "Periodic cells of alternating semiconductor and contact, each with two interfaces and its own orientation of the contact, which takes the strain. The learned potential PET-MAD chose each cell's endings and arrangement. Our DFT code then relaxed all but the semiconductor's middle in r²SCAN (PAW, 480 eV). A barrier joins r²SCAN's Fermi level to the bulk's HSE06 band edges through the electrostatic potential in that middle, with spin–orbit coupling in the valence edge. It and the interface energy are means of the cell's two interfaces. The interface energy is against the bulk semiconductor and a bulk supercell of the strained contact that is free to distort, at the chemical potentials given, which are in the middle of any range that is left free, and against the pure element for any added atoms. That supercell has the area in which the cell was searched, and is at least 8 Å thick. The interface energy with no reservoir has each cell at the potentials that favour it least, of those that the two crystals allow. A relaxation has settled once its forces are under 0.12 eV/Å and the next step promises under 0.03 eV, or once they are under 0.35 eV/Å and two steps have gained under 0.03 eV.", "check_against_measurements": {"summary": "The calculated electron barriers were compared with 84 published values, for cleanly laid metals and a few silicides on 16 semiconductors, and their difference between two semiconductors under one contact was 0.42 eV off (root mean square), or 0.38 eV without two partly finished cases. Diamond, SiC, GaN and ZnO were then set aside, as their barriers had been 0.6 to 1.2 eV off in separate checks of changing the contact, and on the other eleven it was 0.30 eV off, against 0.58 eV for predicting none, with barriers that were 0.16 eV too low on average, and nearly 0.4 eV on ZnS, ZnTe and CdTe. The difference between two contacts on one III–V crystal was worse than predicting none, and so was that between two nitrides or other such compounds on Si or Ge. On Ge, counting a later comparison, six of the seven contacts that were calculated under 0.35 eV measure 0.49 to 0.60. The ordered alloys, InAs, GaSb, AlSb, AlP, BP, BAs, BeTe, CdSe, the polar faces of CdS, compound contacts on any of these but Si and Ge, hole barriers, interface energies and the effect of changing the face are unchecked.", "properties": {"electron barrier": {"bar": "missed, with an error in a change of 0.42 eV, against a bar of 0.40 and 1.50 for predicting no change, once two partly finished cases are counted", "least_change_taken_as_resolved": "0.45 eV"}}, "failed": {"a barrier's change between two contacts on one III–V crystal": "an error in a change of 0.22 eV, against a bar of 0.40 and 0.17 for predicting no change", "a barrier's change between two nitrides or other such compounds on Si or Ge": "an error in a change of 0.36 eV, against a bar of 0.40 and 0.26 for predicting no change"}}, "notes": ["every interface is clean and at 0 K; the search lets the outer 3 to 4 Å of each crystal mix, which for a reactive metal can take up most or all of the contact, as that may be only 11 Å thick", "the search is short and can miss the lowest arrangement, and the barriers have no image lowering or band bending", "the k-mesh is shifted to leave out the zone's centre, so states at a band's very edge aren't sampled; a negative barrier means that the Fermi level lies in the band, and its size is rough", "VASP supplied the band edges' small steps from the k-mesh to the true extrema, and the spin–orbit shift"], "caution": "Some of these results are doubtful; see the notes after them.", "electron_barrier_eV": 2.14, "hole_barrier_eV": 0.27, "hse06_band_gap_eV": 2.41, "interface_energy_J_per_m2": 0.11, "interface_energy_with_no_reservoir_J_per_m2": 1.22, "values_are": "means over the cells", "cells_without_a_result": 0, "barrier_standard_error_eV": 0.12, "barrier_standard_error_is": "from the difference between a cell's two interfaces", "chemical_potentials_against_the_elements_eV": {"Be": -0.47, "Te": -0.47, "Ta": -0.96, "N": -0.96}, "cells": [{"contact_face": "(111)", "contact_strains_percent": [1.2, -5.5], "area_angstrom2": 96.1, "formula": "Be47N72Ta58Te42", "electron_barrier_eV": 2.3, "hole_barrier_eV": 0.11, "interface_energy_J_per_m2": 0.28, "rough_electron_barriers_at_the_semiconductors_upper_and_lower_faces_from_the_field_in_its_middle_eV": [2.23, 2.37], "k_mesh": [4, 4, 1], "largest_force_eV_per_angstrom": 0.098, "relaxation_settled": true, "thickest_mixed_layer_angstrom": 0.1, "contact_atoms": 130, "contact_atoms_over_3.6_angstrom_from_the_semiconductors": 77, "structure_from_the_learned_potential": {"lattice_angstrom": [[4.002, 8.005, 0.0], [-8.005, 8.005, 0.0], [-0.625, 4.055, 35.531]], "species": ["N", "N", "N", "N", "N", "N", "N", "N", "N", "N", "N", "N", "Ta", "Ta", "Ta", "Ta", "Ta", "Ta", "Ta", "Ta", "Ta", "Ta", "Ta", "N", "N", "N", "N", "N", "N", "N", "N", "N", "N", "N", "N", "Be", "Be", "Be", "Be", "Be", "Be", "Te", "Te", "Te", "Te", "Te", "Te", "Be", "Be", "Be", "Be", "Be", "Be", "Te", "Te", "Te", "Te", "Te", "Te", "Be", "Be", "Be", "Be", "Be", "Be", "Te", "Te", "Te", "Te", "Te", "Te", "Be", "Be", "Be", "Be", "Be", "Be", "Te", "Te", "Te", "Te", "Te", "Te", "Be", "Be", "Be", "Be", "Be", "Be", "Te", "Te", "Te", "Te", "Te", "Te", "Be", "Be", "Be", "Be", "Be", "Be", "Te", "Te", "Te", "Te", "Te", "Te", "Be", "Be", "Be", "Be", "Be", "Be", "Te", "Te", "Te", "Te", "Te", "Te", "Be", "Be", "Be", "Be", "Be", "N", "N", "N", "N", "N", "N", "N", "N", "N", "N", "N", "N", "Ta", "Ta", "Ta", "Ta", "Ta", "Ta", "Ta", "Ta", "Ta", "Ta", "Ta", "N", "N", "N", "N", "N", "N", "N", "N", "N", "N", "N", "N", "Ta", "Ta", "Ta", "Ta", "Ta", "Ta", "Ta", "Ta", "Ta", "Ta", "Ta", "Ta", "N", "N", "N", "N", "N", "N", "N", "N", "N", "N", "N", "N", "Ta", "Ta", "Ta", "Ta", "Ta", "Ta", "Ta", "Ta", "Ta", "Ta", "Ta", "Ta", "N", "N", "N", "N", "N", "N", "N", "N", "N", "N", "N", "N", "Ta", "Ta", "Ta", "Ta", "Ta", "Ta", "Ta", "Ta", "Ta", "Ta", "Ta", "Ta"], "cartesian_positions_angstrom": [[0.733, 6.455, -13.9], [-3.937, 9.175, -13.936], [-1.142, 9.3, -13.86], [2.068, 9.226, -13.929], [-5.729, 12.052, -13.791], [-7.038, 9.238, -13.759], [-3.918, 4.101, -13.669], [-0.568, 3.881, -13.875], [-2.436, 6.628, -13.734], [-4.354, 14.689, -13.665], [-2.637, 11.986, -13.716], [-5.337, 6.595, -13.731], [0.433, 10.17, -12.713], [1.983, 7.527, -12.543], [-0.828, 7.472, -12.617], [-2.172, 4.659, -12.545], [-2.838, 10.255, -12.463], [-0.398, 2.258, -12.447], [0.701, 4.882, -12.339], [-4.305, 12.832, -12.445], [-3.939, 7.611, -12.358], [-6.965, 7.687, -12.264], [-1.118, 12.737, -12.008], [-2.358, 8.475, -11.517], [-5.396, 8.557, -11.472], [0.989, 3.09, -11.443], [-4.211, 11.099, -11.455], [-2.077, 2.867, -11.436], [-0.557, 0.491, -11.378], [-1.096, 10.87, -11.375], [-2.742, 13.82, -11.291], [0.511, 8.539, -11.339], [-0.858, 5.756, -11.33], [-3.624, 5.759, -11.243], [2.234, 5.816, -11.312], [-5.604, 10.261, -11.104], [-1.114, 9.251, -10.65], [1.921, 9.323, -10.593], [-2.142, 5.868, -10.181], [-2.394, 13.92, -9.678], [2.096, 5.887, -9.707], [-1.878, 7.937, -8.6], [-6.044, 7.986, -8.499], [-2.055, 4.026, -8.495], [2.041, 7.995, -8.473], [-2.064, 11.921, -8.439], [-5.989, 11.893, -8.462], [-3.992, 7.988, -7.185], [-0.044, 4.028, -7.144], [-0.02, 12.052, -7.109], [0.012, 7.964, -7.079], [-7.953, 7.997, -7.044], [-4.03, 12.025, -7.04], [-0.006, 2.015, -5.655], [0.007, 5.994, -5.641], [-0.003, 10.004, -5.668], [-3.99, 6.03, -5.658], [-3.998, 9.976, -5.666], [-4.011, 14.015, -5.613], [-2.001, 14.008, -4.245], [-6.004, 10.006, -4.245], [2.001, 6.004, -4.245], [-2.001, 2.001, -4.245], [-2.001, 6.004, -4.245], [-2.001, 10.006, -4.245], [-6.004, 8.005, -2.83], [-6.004, 12.007, -2.83], [2.001, 8.005, -2.83], [-2.001, 4.002, -2.83], [-2.001, 8.005, -2.83], [-2.001, 12.007, -2.83], [-4.002, 4.002, -1.415], [-4.002, 8.005, -1.415], [-4.002, 12.007, -1.415], [0.0, 0.0, -1.415], [0.0, 4.002, -1.415], [0.0, 8.005, -1.415], [-4.002, 6.004, 0.0], [-4.002, 10.006, 0.0], [-4.002, 14.008, 0.0], [0.0, 2.001, 0.0], [0.0, 6.004, 0.0], [0.0, 10.006, 0.0], [-2.001, 2.001, 1.415], [-2.001, 6.004, 1.415], [-2.001, 10.006, 1.415], [-6.004, 6.004, 1.415], [-6.004, 10.006, 1.415], [2.001, 6.004, 1.415], [-2.001, 4.002, 2.83], [-2.001, 8.005, 2.83], [-2.001, 12.007, 2.83], [-6.004, 8.005, 2.83], [-6.004, 12.007, 2.83], [2.001, 8.005, 2.83], [0.0, 0.0, 4.245], [0.0, 4.002, 4.245], [0.0, 8.005, 4.245], [-4.002, 4.002, 4.245], [-4.002, 8.005, 4.245], [-4.002, 12.007, 4.245], [0.004, 1.987, 5.698], [0.039, 6.022, 5.597], [-0.05, 10.054, 5.757], [-3.997, 5.959, 5.699], [-4.05, 9.959, 5.632], [-4.004, 14.038, 5.595], [-1.902, 5.99, 7.059], [-2.083, 13.923, 7.086], [2.014, 6.139, 7.022], [-2.156, 10.003, 7.152], [2.006, 10.032, 7.197], [-5.994, 9.855, 7.144], [-1.502, 4.105, 8.482], [-2.768, 11.994, 8.519], [-5.7, 12.042, 8.378], [-1.894, 7.948, 8.537], [2.147, 8.018, 8.534], [-5.738, 7.809, 8.532], [0.158, 8.292, 9.816], [-3.488, 7.373, 10.372], [1.288, 4.563, 10.557], [-2.313, 4.938, 10.648], [-6.553, 7.439, 10.733], [-3.744, 5.884, 11.18], [0.129, 8.621, 11.403], [-3.227, 14.134, 11.392], [-1.165, 5.872, 11.521], [0.575, 3.413, 11.506], [-2.96, 8.54, 11.523], [1.783, 5.871, 11.506], [-2.493, 3.4, 11.518], [-5.958, 8.716, 11.521], [3.12, 8.652, 11.616], [-1.511, 11.331, 11.59], [-4.484, 11.303, 11.672], [-3.018, 12.438, 12.261], [-4.052, 4.383, 12.451], [-4.502, 9.472, 12.445], [1.613, 9.659, 12.45], [3.299, 6.896, 12.546], [0.579, 1.636, 12.591], [-1.451, 9.553, 12.574], [0.24, 6.808, 12.469], [-2.728, 6.864, 12.818], [-0.929, 4.138, 12.748], [1.991, 4.189, 12.883], [0.087, 10.438, 13.787], [1.685, 7.82, 13.944], [-4.374, 13.088, 13.839], [-1.6, 13.003, 13.966], [-2.957, 10.424, 13.975], [-2.569, 4.974, 13.949], [-5.856, 10.306, 13.955], [-1.163, 7.794, 13.858], [-1.015, 2.366, 14.039], [-4.311, 7.831, 14.024], [-7.298, 7.784, 13.882], [0.355, 5.246, 14.031], [-1.268, 6.121, 15.241], [0.59, 3.352, 15.145], [-5.919, 8.631, 15.252], [-4.094, 5.993, 15.097], [-2.603, 3.29, 15.28], [3.247, 8.594, 15.244], [-3.192, 14.066, 15.23], [-1.366, 11.224, 15.191], [0.12, 8.748, 15.25], [1.993, 5.972, 15.156], [-4.528, 11.415, 15.233], [-2.687, 8.641, 15.189], [0.407, 6.859, 16.4], [1.875, 4.322, 16.64], [-4.303, 9.559, 16.384], [-2.832, 7.012, 16.644], [-0.992, 4.252, 16.4], [0.547, 1.708, 16.599], [-5.603, 6.836, 16.459], [-0.101, 12.36, 16.628], [1.724, 9.493, 16.522], [3.233, 6.952, 16.673], [-2.922, 12.18, 16.42], [-1.471, 9.631, 16.696], [-2.484, 5.202, 17.778], [-1.029, 2.613, 17.903], [-7.164, 7.847, 17.747], [-1.722, 13.232, 17.88], [0.162, 10.477, 17.744], [1.608, 7.853, 17.923], [-4.478, 13.126, 17.766], [-3.073, 10.553, 17.905], [-1.153, 7.789, 17.782], [0.29, 5.242, 17.912], [-5.831, 10.466, 17.779], [-4.403, 7.942, 17.896], [-1.282, 6.222, 19.3], [0.607, 3.387, 19.038], [-5.971, 8.88, 19.273], [-4.124, 6.061, 19.06], [-2.644, 3.558, 19.161], [3.25, 8.733, 18.996], [-3.247, 14.22, 19.229], [-1.418, 11.364, 18.99], [0.101, 8.862, 19.255], [1.955, 6.041, 19.038], [-4.63, 11.513, 19.241], [-2.76, 8.733, 19.035], [-0.177, 12.371, 20.499], [1.747, 9.752, 20.363], [3.171, 7.138, 20.526], [-2.991, 12.32, 20.335], [-1.503, 9.754, 20.502], [0.41, 6.992, 20.449], [1.814, 4.459, 20.503], [-4.343, 9.705, 20.424], [-2.868, 7.133, 20.517], [-1.008, 4.311, 20.359], [0.494, 1.776, 20.547], [-5.657, 7.058, 20.411]]}, "structure_relaxed_in_r2scan": {"lattice_angstrom": [[4.002, 8.005, 0.0], [-8.005, 8.005, 0.0], [-0.547, 4.176, 35.565]], "species": ["N", "N", "N", "N", "N", "N", "N", "N", "N", "N", "N", "N", "Ta", "Ta", "Ta", "Ta", "Ta", "Ta", "Ta", "Ta", "Ta", "Ta", "Ta", "N", "N", "N", "N", "N", "N", "N", "N", "N", "N", "N", "N", "Be", "Be", "Be", "Be", "Be", "Be", "Te", "Te", "Te", "Te", "Te", "Te", "Be", "Be", "Be", "Be", "Be", "Be", "Te", "Te", "Te", "Te", "Te", "Te", "Be", "Be", "Be", "Be", "Be", "Be", "Te", "Te", "Te", "Te", "Te", "Te", "Be", "Be", "Be", "Be", "Be", "Be", "Te", "Te", "Te", "Te", "Te", "Te", "Be", "Be", "Be", "Be", "Be", "Be", "Te", "Te", "Te", "Te", "Te", "Te", "Be", "Be", "Be", "Be", "Be", "Be", "Te", "Te", "Te", "Te", "Te", "Te", "Be", "Be", "Be", "Be", "Be", "Be", "Te", "Te", "Te", "Te", "Te", "Te", "Be", "Be", "Be", "Be", "Be", "N", "N", "N", "N", "N", "N", "N", "N", "N", "N", "N", "N", "Ta", "Ta", "Ta", "Ta", "Ta", "Ta", "Ta", "Ta", "Ta", "Ta", "Ta", "N", "N", "N", "N", "N", "N", "N", "N", "N", "N", "N", "N", "Ta", "Ta", "Ta", "Ta", "Ta", "Ta", "Ta", "Ta", "Ta", "Ta", "Ta", "Ta", "N", "N", "N", "N", "N", "N", "N", "N", "N", "N", "N", "N", "Ta", "Ta", "Ta", "Ta", "Ta", "Ta", "Ta", "Ta", "Ta", "Ta", "Ta", "Ta", "N", "N", "N", "N", "N", "N", "N", "N", "N", "N", "N", "N", "Ta", "Ta", "Ta", "Ta", "Ta", "Ta", "Ta", "Ta", "Ta", "Ta", "Ta", "Ta"], "cartesian_positions_angstrom": [[0.664, 6.221, -13.866], [-4.045, 9.071, -13.924], [-1.197, 9.129, -13.911], [1.922, 9.158, -13.929], [-5.816, 11.91, -13.817], [-7.182, 9.111, -13.863], [-4.429, 4.156, -13.156], [-0.717, 3.75, -13.859], [-2.622, 6.555, -13.761], [-4.506, 14.627, -13.771], [-2.833, 11.75, -13.772], [-5.513, 6.631, -13.812], [0.273, 10.145, -12.686], [1.852, 7.409, -12.597], [-0.935, 7.301, -12.688], [-2.404, 4.568, -12.629], [-2.98, 10.134, -12.46], [-0.524, 2.084, -12.454], [0.593, 4.756, -12.289], [-4.326, 12.703, -12.599], [-4.04, 7.362, -12.281], [-7.01, 7.494, -12.444], [-1.212, 12.522, -11.17], [-2.509, 8.29, -11.56], [-5.519, 8.418, -11.558], [0.863, 2.96, -11.492], [-4.339, 10.962, -11.475], [-2.186, 2.722, -11.486], [-0.657, 0.353, -11.47], [-1.258, 10.536, -11.304], [-2.813, 13.728, -11.28], [0.418, 8.365, -11.419], [-0.952, 5.591, -11.38], [-3.638, 5.677, -11.079], [2.121, 5.691, -11.386], [-5.711, 10.105, -11.174], [-1.271, 8.995, -10.649], [1.814, 9.168, -10.632], [-2.121, 5.737, -10.126], [-2.628, 14.118, -9.657], [2.05, 5.804, -9.773], [-1.924, 7.865, -8.555], [-6.114, 8.093, -8.494], [-1.982, 3.925, -8.468], [1.995, 7.911, -8.509], [-1.945, 12.094, -8.45], [-5.987, 11.867, -8.455], [-4.036, 7.983, -7.175], [-0.001, 4.013, -7.08], [0.115, 12.062, -7.043], [-0.011, 7.947, -7.078], [-8.016, 8.027, -7.04], [-4.088, 12.032, -7.027], [-0.012, 2.011, -5.638], [0.01, 5.991, -5.633], [-0.004, 9.999, -5.682], [-3.989, 6.042, -5.652], [-3.986, 9.984, -5.694], [-4.004, 14.02, -5.635], [-2.001, 14.008, -4.245], [-6.004, 10.006, -4.245], [2.001, 6.004, -4.245], [-2.001, 2.001, -4.245], [-2.001, 6.004, -4.245], [-2.001, 10.006, -4.245], [-6.004, 8.005, -2.83], [-6.004, 12.007, -2.83], [2.001, 8.005, -2.83], [-2.001, 4.002, -2.83], [-2.001, 8.005, -2.83], [-2.001, 12.007, -2.83], [-4.002, 4.002, -1.415], [-4.002, 8.005, -1.415], [-4.002, 12.007, -1.415], [0.0, 0.0, -1.415], [0.0, 4.002, -1.415], [0.0, 8.005, -1.415], [-4.002, 6.004, 0.0], [-4.002, 10.006, 0.0], [-4.002, 14.008, 0.0], [0.0, 2.001, 0.0], [0.0, 6.004, 0.0], [0.0, 10.006, 0.0], [-2.001, 2.001, 1.415], [-2.001, 6.004, 1.415], [-2.001, 10.006, 1.415], [-6.004, 6.004, 1.415], [-6.004, 10.006, 1.415], [2.001, 6.004, 1.415], [-2.001, 4.002, 2.83], [-2.001, 8.005, 2.83], [-2.001, 12.007, 2.83], [-6.004, 8.005, 2.83], [-6.004, 12.007, 2.83], [2.001, 8.005, 2.83], [0.0, 0.0, 4.245], [0.0, 4.002, 4.245], [0.0, 8.005, 4.245], [-4.002, 4.002, 4.245], [-4.002, 8.005, 4.245], [-4.002, 12.007, 4.245], [0.01, 1.99, 5.7], [0.048, 6.022, 5.6], [-0.035, 10.052, 5.752], [-3.99, 5.955, 5.693], [-4.041, 9.96, 5.63], [-4.002, 14.042, 5.599], [-1.892, 6.002, 7.038], [-2.07, 13.91, 7.072], [2.025, 6.146, 7.017], [-2.136, 10.025, 7.129], [2.021, 10.019, 7.177], [-5.978, 9.868, 7.124], [-1.516, 4.122, 8.468], [-2.727, 11.99, 8.523], [-5.682, 12.039, 8.361], [-1.891, 7.962, 8.516], [2.148, 8.024, 8.544], [-5.748, 7.81, 8.514], [0.138, 8.285, 9.794], [-3.508, 7.418, 10.323], [1.24, 4.516, 10.527], [-2.316, 4.937, 10.619], [-6.501, 7.362, 10.722], [-3.771, 5.912, 11.156], [0.113, 8.592, 11.408], [-3.233, 14.129, 11.452], [-1.172, 5.872, 11.511], [0.524, 3.39, 11.557], [-2.983, 8.555, 11.508], [1.738, 5.829, 11.498], [-2.514, 3.404, 11.51], [-5.926, 8.678, 11.504], [3.089, 8.661, 11.648], [-1.506, 11.324, 11.604], [-4.519, 11.309, 11.706], [-3.031, 12.445, 12.265], [-4.067, 4.441, 12.431], [-4.428, 9.501, 12.49], [1.568, 9.663, 12.415], [3.299, 6.854, 12.731], [0.636, 1.547, 12.381], [-1.464, 9.599, 12.562], [0.287, 6.774, 12.407], [-2.786, 6.868, 12.803], [-0.988, 4.202, 12.798], [1.97, 4.214, 12.905], [0.102, 10.423, 13.794], [1.627, 7.852, 13.931], [-4.359, 12.985, 13.879], [-1.613, 12.979, 13.933], [-2.986, 10.356, 13.957], [-2.616, 4.902, 13.938], [-5.964, 10.306, 13.894], [-1.222, 7.803, 13.793], [-0.993, 2.362, 13.962], [-4.313, 7.862, 14.018], [-7.281, 7.83, 13.831], [0.307, 5.297, 14.022], [-1.354, 6.136, 15.193], [0.563, 3.376, 15.145], [-5.984, 8.693, 15.241], [-4.116, 6.005, 15.015], [-2.617, 3.246, 15.341], [3.28, 8.616, 15.232], [-3.244, 14.103, 15.192], [-1.398, 11.175, 15.184], [0.04, 8.683, 15.242], [1.954, 5.994, 15.114], [-4.598, 11.372, 15.275], [-2.682, 8.64, 15.276], [0.327, 6.855, 16.397], [1.854, 4.337, 16.62], [-4.341, 9.577, 16.408], [-2.878, 6.993, 16.678], [-1.067, 4.266, 16.39], [0.527, 1.696, 16.644], [-5.641, 6.859, 16.404], [-0.141, 12.357, 16.572], [1.661, 9.493, 16.466], [3.178, 6.95, 16.635], [-2.953, 12.229, 16.389], [-1.546, 9.655, 16.772], [-2.536, 5.209, 17.772], [-1.079, 2.603, 17.911], [-7.198, 7.782, 17.794], [-1.77, 13.295, 17.875], [0.103, 10.479, 17.737], [1.536, 7.924, 17.87], [-4.515, 13.112, 17.818], [-3.151, 10.633, 17.905], [-1.183, 7.799, 17.823], [0.178, 5.229, 17.869], [-5.857, 10.523, 17.845], [-4.48, 7.996, 17.854], [-1.315, 6.241, 19.282], [0.532, 3.4, 19.152], [-5.99, 8.84, 19.264], [-4.244, 6.128, 19.159], [-2.739, 3.558, 19.127], [3.213, 8.743, 19.035], [-3.213, 14.235, 19.281], [-1.492, 11.428, 19.033], [0.054, 8.872, 19.272], [1.843, 6.097, 18.936], [-4.658, 11.416, 19.337], [-2.894, 8.831, 19.14], [-0.178, 12.26, 20.559], [1.725, 9.76, 20.362], [3.086, 7.08, 20.479], [-3.087, 12.372, 20.291], [-1.549, 9.803, 20.573], [0.398, 7.019, 20.479], [1.836, 4.579, 20.472], [-4.537, 9.586, 20.688], [-2.937, 7.152, 20.52], [-1.133, 4.356, 20.288], [0.462, 1.676, 20.63], [-5.753, 7.176, 20.672]]}}, {"contact_face": "(111)", "contact_strains_percent": [5.1, 1.1], "area_angstrom2": 80.1, "formula": "Be39N54Ta45Te35", "electron_barrier_eV": 2.06, "hole_barrier_eV": 0.35, "interface_energy_J_per_m2": 0.14, "rough_electron_barriers_at_the_semiconductors_upper_and_lower_faces_from_the_field_in_its_middle_eV": [1.83, 2.28], "k_mesh": [6, 2, 1], "largest_force_eV_per_angstrom": 0.34, "relaxation_settled": false, "thickest_mixed_layer_angstrom": 0.1, "contact_atoms": 99, "contact_atoms_over_3.6_angstrom_from_the_semiconductors": 60, "structure_from_the_learned_potential": {"lattice_angstrom": [[4.002, 4.002, 0.0], [-12.007, 8.005, 0.0], [3.11, -5.363, 34.871]], "species": ["N", "N", "N", "N", "N", "N", "N", "N", "N", "Ta", "Ta", "Ta", "Ta", "Ta", "Ta", "Ta", "Ta", "N", "N", "N", "N", "N", "N", "N", "Be", "N", "N", "Be", "Be", "Be", "Be", "Be", "Te", "Te", "Te", "Te", "Te", "Be", "Be", "Be", "Be", "Be", "Te", "Te", "Te", "Te", "Te", "Be", "Be", "Be", "Be", "Be", "Te", "Te", "Te", "Te", "Te", "Be", "Be", "Be", "Be", "Be", "Te", "Te", "Te", "Te", "Te", "Be", "Be", "Be", "Be", "Be", "Te", "Te", "Te", "Te", "Te", "Be", "Be", "Be", "Be", "Be", "Te", "Te", "Te", "Te", "Te", "Be", "Be", "Be", "Be", "Be", "Te", "Te", "Te", "Te", "Te", "Be", "Be", "Be", "Ta", "N", "N", "N", "N", "N", "N", "N", "N", "N", "Ta", "Ta", "Ta", "Ta", "Ta", "Ta", "Ta", "Ta", "Ta", "N", "N", "N", "N", "N", "N", "N", "N", "N", "Ta", "Ta", "Ta", "Ta", "Ta", "Ta", "Ta", "Ta", "Ta", "N", "N", "N", "N", "N", "N", "N", "N", "N", "Ta", "Ta", "Ta", "Ta", "Ta", "Ta", "Ta", "Ta", "Ta", "N", "N", "N", "N", "N", "N", "N", "N", "N", "Ta", "Ta", "Ta", "Ta", "Ta", "Ta", "Ta", "Ta", "Ta"], "cartesian_positions_angstrom": [[-1.863, 7.208, -13.867], [-9.389, 10.684, -13.86], [0.268, 4.765, -13.819], [-4.121, 9.307, -13.85], [-7.185, 8.341, -13.713], [-4.963, 6.127, -13.608], [-10.383, 7.59, -13.81], [-2.77, 4.068, -13.737], [-0.462, 1.886, -13.569], [2.128, 4.508, -12.636], [0.013, 6.515, -12.526], [-6.504, 5.001, -12.506], [-5.388, 8.025, -12.535], [-7.5, 10.084, -12.509], [-3.437, 5.538, -12.266], [-10.879, 9.02, -12.352], [-0.732, 3.567, -12.227], [0.999, 3.012, -11.459], [-3.484, 7.451, -11.514], [-4.704, 4.261, -11.469], [-1.473, 5.498, -11.52], [-8.991, 9.014, -11.486], [-8.179, 11.818, -11.465], [-2.256, 2.269, -11.379], [-8.552, 7.243, -11.337], [-5.79, 9.922, -11.379], [-6.902, 6.613, -11.329], [-1.905, 7.107, -10.764], [2.548, 2.68, -10.733], [-6.406, 6.298, -9.83], [-2.111, 2.147, -9.787], [-6.009, 9.969, -9.797], [2.08, 4.012, -8.577], [-6.049, 4.171, -8.554], [-9.995, 8.012, -8.518], [-2.004, 4.127, -8.497], [-6.028, 8.086, -8.358], [-0.001, 3.967, -7.145], [-3.977, 4.016, -7.119], [-7.976, 12.002, -7.102], [-3.972, 8.004, -7.049], [-8.097, 8.005, -7.024], [0.015, 1.997, -5.67], [-7.999, 5.996, -5.631], [-8.019, 10.017, -5.642], [-0.001, 5.999, -5.692], [-4.0, 6.0, -5.658], [-6.004, 10.006, -4.245], [-2.001, 6.004, -4.245], [-6.004, 6.004, -4.245], [2.001, 2.001, -4.245], [-2.001, 2.001, -4.245], [-10.006, 8.005, -2.83], [-2.001, 8.005, -2.83], [-6.004, 8.005, -2.83], [2.001, 4.002, -2.83], [-2.001, 4.002, -2.83], [-4.002, 8.005, -1.415], [0.0, 4.002, -1.415], [-4.002, 4.002, -1.415], [-8.005, 8.005, -1.415], [4.002, 4.002, -1.415], [-8.005, 6.004, 0.0], [0.0, 6.004, 0.0], [-4.002, 6.004, 0.0], [-8.005, 10.006, 0.0], [0.0, 2.001, 0.0], [-2.001, 6.004, 1.415], [2.001, 2.001, 1.415], [-2.001, 2.001, 1.415], [-6.004, 6.004, 1.415], [-6.004, 10.006, 1.415], [-2.001, 8.005, 2.83], [2.001, 4.002, 2.83], [-2.001, 4.002, 2.83], [-6.004, 8.005, 2.83], [-10.006, 8.005, 2.83], [0.0, 4.002, 4.245], [-8.005, 8.005, 4.245], [4.002, 4.002, 4.245], [-4.002, 4.002, 4.245], [-4.002, 8.005, 4.245], [0.014, 6.018, 5.684], [-8.001, 9.986, 5.614], [-0.013, 2.018, 5.637], [-3.988, 5.99, 5.704], [-8.011, 6.002, 5.675], [2.01, 2.038, 6.964], [-6.042, 9.918, 7.039], [-1.992, 2.139, 7.114], [-6.012, 5.961, 7.122], [-1.959, 5.967, 7.185], [-10.126, 8.012, 8.336], [2.07, 4.019, 8.372], [-5.987, 3.992, 8.525], [-6.104, 8.004, 8.585], [-1.856, 3.995, 8.685], [-0.054, 0.196, 9.821], [-3.929, 7.962, 9.865], [0.282, 3.76, 9.9], [-8.423, 7.607, 10.503], [-5.736, 10.318, 11.346], [-8.91, 9.277, 11.412], [-0.116, 0.397, 11.384], [0.721, 3.51, 11.429], [-3.711, 7.917, 11.467], [-6.777, 7.118, 11.535], [-1.406, 5.792, 11.512], [-4.528, 4.897, 11.544], [-2.384, 2.6, 11.598], [-2.678, 4.47, 12.167], [-1.814, 7.629, 12.226], [0.393, 5.306, 12.478], [2.641, 3.026, 12.376], [-6.961, 9.127, 12.483], [-0.559, 2.151, 12.568], [-5.09, 6.677, 12.544], [-10.381, 7.982, 12.64], [-8.09, 5.739, 12.676], [2.051, 4.728, 13.734], [-7.773, 10.599, 13.85], [-3.251, 6.127, 13.822], [-1.158, 4.019, 13.644], [-4.207, 3.024, 13.824], [-6.25, 5.133, 13.701], [1.329, 1.853, 13.772], [-5.486, 8.348, 13.864], [-8.469, 7.638, 13.851], [-4.609, 4.834, 15.065], [-1.461, 5.638, 15.03], [-6.766, 6.898, 15.01], [-3.637, 8.093, 14.989], [-9.085, 9.257, 15.123], [-5.853, 10.215, 14.886], [0.6, 3.536, 14.96], [-0.114, 0.505, 14.861], [-2.202, 2.595, 14.91], [-2.838, 4.25, 16.141], [0.43, 5.416, 16.266], [-4.892, 6.774, 16.259], [-1.968, 7.394, 16.197], [-7.131, 8.811, 16.221], [-8.268, 5.778, 16.34], [2.508, 3.237, 16.132], [-10.504, 7.821, 16.229], [-0.543, 2.067, 16.324], [-6.282, 5.291, 17.301], [-3.172, 6.025, 17.414], [-8.652, 7.652, 17.471], [-5.466, 8.396, 17.635], [1.377, 1.715, 17.436], [-7.851, 10.56, 17.455], [-0.992, 3.998, 17.275], [2.082, 4.805, 17.598], [-4.19, 3.202, 17.483], [-4.614, 5.031, 18.723], [-1.369, 5.687, 18.695], [-6.922, 6.973, 18.619], [-3.499, 7.906, 18.618], [-8.936, 9.323, 18.854], [-5.984, 10.254, 18.67], [0.616, 3.423, 18.653], [-0.012, 0.42, 18.594], [-2.335, 2.716, 18.614], [-8.153, 5.634, 19.909], [-5.064, 6.815, 19.908], [-10.358, 8.054, 19.885], [-7.13, 8.811, 19.979], [-0.67, 2.06, 19.922], [2.529, 3.166, 19.836], [-2.822, 4.411, 19.951], [0.444, 5.303, 19.972], [-1.719, 7.56, 19.923]]}, "structure_relaxed_in_r2scan": {"lattice_angstrom": [[4.002, 4.002, 0.0], [-12.007, 8.005, 0.0], [2.992, -5.51, 34.889]], "species": ["N", "N", "N", "N", "N", "N", "N", "N", "N", "Ta", "Ta", "Ta", "Ta", "Ta", "Ta", "Ta", "Ta", "N", "N", "N", "N", "N", "N", "N", "Be", "N", "N", "Be", "Be", "Be", "Be", "Be", "Te", "Te", "Te", "Te", "Te", "Be", "Be", "Be", "Be", "Be", "Te", "Te", "Te", "Te", "Te", "Be", "Be", "Be", "Be", "Be", "Te", "Te", "Te", "Te", "Te", "Be", "Be", "Be", "Be", "Be", "Te", "Te", "Te", "Te", "Te", "Be", "Be", "Be", "Be", "Be", "Te", "Te", "Te", "Te", "Te", "Be", "Be", "Be", "Be", "Be", "Te", "Te", "Te", "Te", "Te", "Be", "Be", "Be", "Be", "Be", "Te", "Te", "Te", "Te", "Te", "Be", "Be", "Be", "Ta", "N", "N", "N", "N", "N", "N", "N", "N", "N", "Ta", "Ta", "Ta", "Ta", "Ta", "Ta", "Ta", "Ta", "Ta", "N", "N", "N", "N", "N", "N", "N", "N", "N", "Ta", "Ta", "Ta", "Ta", "Ta", "Ta", "Ta", "Ta", "Ta", "N", "N", "N", "N", "N", "N", "N", "N", "N", "Ta", "Ta", "Ta", "Ta", "Ta", "Ta", "Ta", "Ta", "Ta", "N", "N", "N", "N", "N", "N", "N", "N", "N", "Ta", "Ta", "Ta", "Ta", "Ta", "Ta", "Ta", "Ta", "Ta"], "cartesian_positions_angstrom": [[-1.801, 7.129, -13.943], [-9.361, 10.706, -13.927], [0.192, 4.719, -13.889], [-4.049, 9.271, -13.823], [-7.286, 8.27, -13.614], [-4.962, 6.059, -13.611], [-10.399, 7.604, -13.826], [-2.753, 4.037, -13.674], [-0.403, 1.885, -13.615], [2.088, 4.554, -12.666], [0.06, 6.487, -12.561], [-6.487, 5.054, -12.447], [-5.438, 8.05, -12.572], [-7.484, 10.081, -12.532], [-3.439, 5.512, -12.217], [-10.855, 9.005, -12.328], [-0.696, 3.659, -12.234], [1.008, 3.028, -11.504], [-3.479, 7.428, -11.564], [-4.729, 4.231, -11.477], [-1.47, 5.482, -11.52], [-9.012, 9.024, -11.492], [-8.188, 11.834, -11.496], [-2.146, 2.298, -11.406], [-8.557, 7.263, -11.363], [-5.778, 9.92, -11.394], [-6.896, 6.622, -11.301], [-1.888, 7.09, -10.776], [2.546, 2.726, -10.736], [-6.388, 6.282, -9.786], [-2.057, 2.166, -9.796], [-5.996, 9.988, -9.794], [2.09, 4.037, -8.583], [-6.049, 4.151, -8.546], [-9.987, 8.028, -8.501], [-2.016, 4.126, -8.466], [-6.036, 8.098, -8.358], [0.004, 3.974, -7.131], [-3.984, 4.013, -7.088], [-7.976, 12.0, -7.089], [-3.974, 8.008, -7.04], [-8.095, 8.008, -6.999], [0.016, 1.999, -5.673], [-7.998, 5.994, -5.628], [-8.027, 10.024, -5.636], [-0.003, 5.994, -5.686], [-4.0, 6.006, -5.654], [-6.004, 10.006, -4.245], [-2.001, 6.004, -4.245], [-6.004, 6.004, -4.245], [2.001, 2.001, -4.245], [-2.001, 2.001, -4.245], [-10.006, 8.005, -2.83], [-2.001, 8.005, -2.83], [-6.004, 8.005, -2.83], [2.001, 4.002, -2.83], [-2.001, 4.002, -2.83], [-4.002, 8.005, -1.415], [0.0, 4.002, -1.415], [-4.002, 4.002, -1.415], [-8.005, 8.005, -1.415], [4.002, 4.002, -1.415], [-8.005, 6.004, 0.0], [0.0, 6.004, 0.0], [-4.002, 6.004, 0.0], [-8.005, 10.006, 0.0], [0.0, 2.001, 0.0], [-2.001, 6.004, 1.415], [2.001, 2.001, 1.415], [-2.001, 2.001, 1.415], [-6.004, 6.004, 1.415], [-6.004, 10.006, 1.415], [-2.001, 8.005, 2.83], [2.001, 4.002, 2.83], [-2.001, 4.002, 2.83], [-6.004, 8.005, 2.83], [-10.006, 8.005, 2.83], [0.0, 4.002, 4.245], [-8.005, 8.005, 4.245], [4.002, 4.002, 4.245], [-4.002, 4.002, 4.245], [-4.002, 8.005, 4.245], [0.018, 6.022, 5.679], [-8.008, 9.99, 5.614], [-0.011, 2.019, 5.634], [-3.992, 5.987, 5.709], [-8.014, 5.998, 5.681], [2.009, 2.063, 6.964], [-6.048, 9.916, 7.026], [-1.981, 2.146, 7.093], [-6.013, 5.936, 7.118], [-1.953, 5.958, 7.16], [-10.157, 8.025, 8.321], [2.052, 4.039, 8.392], [-5.959, 3.966, 8.559], [-6.087, 7.991, 8.562], [-1.886, 4.003, 8.652], [-0.065, 0.206, 9.839], [-3.937, 7.918, 9.862], [0.23, 3.795, 9.909], [-8.427, 7.609, 10.458], [-5.741, 10.306, 11.298], [-8.896, 9.286, 11.371], [-0.116, 0.37, 11.422], [0.741, 3.52, 11.422], [-3.724, 7.931, 11.468], [-6.763, 7.103, 11.451], [-1.376, 5.82, 11.488], [-4.466, 4.923, 11.49], [-2.404, 2.663, 11.561], [-2.631, 4.556, 12.187], [-1.776, 7.667, 12.106], [0.498, 5.391, 12.496], [2.59, 3.024, 12.273], [-6.935, 9.127, 12.439], [-0.607, 2.182, 12.648], [-5.144, 6.662, 12.516], [-10.332, 7.949, 12.636], [-8.047, 5.769, 12.63], [2.026, 4.632, 13.734], [-7.778, 10.592, 13.78], [-3.283, 6.028, 13.818], [-1.104, 4.026, 13.652], [-4.248, 3.0, 13.804], [-6.216, 5.073, 13.645], [1.362, 1.81, 13.717], [-5.477, 8.326, 13.848], [-8.431, 7.714, 13.729], [-4.649, 4.729, 15.102], [-1.431, 5.549, 15.044], [-6.872, 6.875, 14.932], [-3.59, 8.072, 14.956], [-9.104, 9.188, 15.147], [-5.839, 10.25, 14.858], [0.604, 3.407, 15.01], [-0.175, 0.491, 14.85], [-2.279, 2.565, 14.876], [-2.887, 4.27, 16.263], [0.466, 5.301, 16.212], [-5.017, 6.709, 16.072], [-2.065, 7.261, 16.212], [-7.168, 8.8, 16.187], [-8.225, 5.643, 16.3], [2.574, 3.141, 16.071], [-10.589, 7.771, 16.247], [-0.681, 1.974, 16.32], [-6.203, 5.176, 17.331], [-3.501, 6.11, 17.491], [-8.671, 7.562, 17.3], [-5.501, 8.191, 17.595], [1.266, 1.735, 17.338], [-7.882, 10.442, 17.514], [-0.988, 3.924, 17.267], [2.071, 4.625, 17.585], [-4.31, 2.898, 17.485], [-4.592, 4.763, 18.747], [-1.564, 5.477, 18.731], [-7.032, 6.876, 18.594], [-3.512, 7.89, 18.621], [-9.156, 9.022, 18.763], [-6.028, 10.034, 18.671], [0.568, 3.339, 18.732], [-0.05, 0.383, 18.516], [-2.386, 2.572, 18.608], [-8.231, 5.427, 19.865], [-5.142, 6.685, 19.826], [-10.642, 7.808, 19.932], [-7.32, 8.62, 20.013], [-0.792, 1.847, 19.955], [2.52, 2.936, 19.764], [-2.922, 4.154, 20.048], [0.297, 5.195, 19.995], [-1.757, 7.347, 19.918]]}}, {"contact_face": "(311)", "contact_strains_percent": [5.1, -4.9], "area_angstrom2": 48.1, "formula": "Be26N30Ta25Te24", "electron_barrier_eV": 2.05, "hole_barrier_eV": 0.35, "interface_energy_J_per_m2": -0.1, "rough_electron_barriers_at_the_semiconductors_upper_and_lower_faces_from_the_field_in_its_middle_eV": [1.79, 2.32], "k_mesh": [6, 4, 1], "largest_force_eV_per_angstrom": 0.15, "relaxation_settled": true, "thickest_mixed_layer_angstrom": 0.0, "contact_atoms": 55, "contact_atoms_over_3.6_angstrom_from_the_semiconductors": 33, "structure_from_the_learned_potential": {"lattice_angstrom": [[4.002, 4.002, 0.0], [-8.005, 4.002, 0.0], [-2.598, 0.108, 36.513]], "species": ["N", "N", "N", "Ta", "Ta", "Ta", "N", "N", "N", "Ta", "Ta", "N", "N", "N", "Be", "Be", "Te", "Te", "Te", "Be", "Be", "Be", "Te", "Te", "Te", "Be", "Be", "Be", "Te", "Te", "Te", "Be", "Be", "Be", "Te", "Te", "Te", "Be", "Be", "Be", "Te", "Te", "Te", "Be", "Be", "Be", "Te", "Te", "Te", "Be", "Be", "Be", "Te", "Te", "Te", "Be", "Be", "Be", "Te", "Te", "Te", "Be", "Be", "Be", "N", "N", "N", "Ta", "Ta", "N", "N", "N", "Ta", "Ta", "Ta", "N", "N", "N", "Ta", "Ta", "Ta", "N", "N", "N", "Ta", "Ta", "Ta", "N", "N", "N", "Ta", "Ta", "Ta", "N", "N", "N", "Ta", "Ta", "Ta", "N", "N", "N", "Ta", "Ta", "Ta"], "cartesian_positions_angstrom": [[-1.252, 4.539, -13.686], [-3.876, 5.866, -13.53], [1.662, 3.41, -13.453], [-0.469, 2.663, -12.88], [-5.974, 5.392, -12.804], [-3.298, 3.882, -12.662], [-2.501, 2.056, -12.316], [-5.232, 3.442, -12.232], [0.092, 0.762, -12.135], [-3.176, 6.816, -11.703], [1.659, 4.133, -11.462], [-2.727, 4.925, -11.17], [-5.268, 6.367, -11.111], [-0.131, 3.739, -11.106], [-1.493, 4.253, -10.428], [-5.666, 6.041, -9.62], [-6.083, 3.874, -8.751], [1.998, 4.149, -8.506], [-1.971, 3.885, -8.225], [-7.952, 4.036, -7.16], [-4.076, 3.972, -7.161], [0.011, 4.01, -6.991], [-4.039, 6.009, -5.712], [0.042, 1.974, -5.64], [-0.013, 6.032, -5.626], [-2.001, 2.001, -4.245], [-2.001, 6.004, -4.245], [2.001, 2.001, -4.245], [-2.001, 4.002, -2.83], [-6.004, 4.002, -2.83], [2.001, 4.002, -2.83], [0.0, 0.0, -1.415], [0.0, 4.002, -1.415], [-4.002, 4.002, -1.415], [0.0, 2.001, 0.0], [0.0, 6.004, 0.0], [-4.002, 6.004, 0.0], [-2.001, 6.004, 1.415], [2.001, 2.001, 1.415], [-2.001, 2.001, 1.415], [-6.004, 4.002, 2.83], [2.001, 4.002, 2.83], [-2.001, 4.002, 2.83], [0.0, 4.002, 4.245], [-4.002, 4.002, 4.245], [0.0, 0.0, 4.245], [-0.006, 6.003, 5.661], [-4.003, 6.004, 5.661], [0.005, 1.998, 5.656], [-1.999, 2.019, 7.064], [-6.007, 5.965, 7.082], [-2.006, 6.021, 7.089], [2.016, 3.994, 8.426], [-2.048, 4.025, 8.492], [-5.974, 3.98, 8.558], [0.012, 4.07, 9.786], [-4.054, 7.899, 9.904], [-3.97, 4.059, 10.087], [0.047, 2.031, 11.028], [-0.076, 5.897, 11.408], [-3.883, 6.064, 11.54], [-1.934, 2.293, 12.285], [-5.249, 5.093, 13.277], [-0.153, 1.788, 13.425], [-1.643, 2.331, 13.848], [-6.762, 5.215, 13.928], [-4.468, 3.83, 13.957], [-3.693, 2.001, 14.43], [-6.48, 3.217, 14.635], [-1.719, 5.277, 14.819], [-4.469, 6.687, 15.074], [0.831, 4.011, 15.149], [1.643, 2.238, 15.634], [-1.198, 3.385, 15.632], [-3.646, 4.759, 15.676], [-3.294, 2.704, 16.319], [-5.76, 4.22, 16.417], [-0.453, 1.536, 16.488], [1.5, 4.889, 17.087], [-1.368, 6.116, 16.959], [-3.854, 7.575, 16.968], [-3.412, 5.568, 17.765], [2.128, 2.95, 17.701], [-0.536, 4.267, 17.666], [-2.596, 3.631, 18.163], [-5.449, 4.979, 18.452], [0.116, 2.353, 18.436], [-7.568, 4.294, 19.053], [-1.961, 1.789, 19.109], [-4.602, 3.035, 18.815], [-2.616, 6.485, 19.661], [2.392, 3.725, 19.725], [-0.068, 5.097, 19.678], [0.327, 3.106, 20.512], [-2.221, 4.435, 20.225], [-4.666, 5.899, 20.304], [1.226, 1.202, 20.93], [-1.678, 2.556, 21.18], [-4.331, 3.822, 20.894], [-3.767, 1.874, 21.691], [-6.342, 3.241, 21.695], [-0.81, 0.645, 21.614], [1.139, 4.048, 22.334], [-1.818, 5.262, 22.297], [-4.418, 6.639, 22.388]]}, "structure_relaxed_in_r2scan": {"lattice_angstrom": [[4.002, 4.002, 0.0], [-8.005, 4.002, 0.0], [-2.776, 0.093, 36.568]], "species": ["N", "N", "N", "Ta", "Ta", "Ta", "N", "N", "N", "Ta", "Ta", "N", "N", "N", "Be", "Be", "Te", "Te", "Te", "Be", "Be", "Be", "Te", "Te", "Te", "Be", "Be", "Be", "Te", "Te", "Te", "Be", "Be", "Be", "Te", "Te", "Te", "Be", "Be", "Be", "Te", "Te", "Te", "Be", "Be", "Be", "Te", "Te", "Te", "Be", "Be", "Be", "Te", "Te", "Te", "Be", "Be", "Be", "Te", "Te", "Te", "Be", "Be", "Be", "N", "N", "N", "Ta", "Ta", "N", "N", "N", "Ta", "Ta", "Ta", "N", "N", "N", "Ta", "Ta", "Ta", "N", "N", "N", "Ta", "Ta", "Ta", "N", "N", "N", "Ta", "Ta", "Ta", "N", "N", "N", "Ta", "Ta", "Ta", "N", "N", "N", "Ta", "Ta", "Ta"], "cartesian_positions_angstrom": [[-1.22, 4.579, -13.653], [-3.888, 5.83, -13.546], [1.722, 3.422, -13.451], [-0.413, 2.7, -12.889], [-5.921, 5.481, -12.709], [-3.275, 3.906, -12.654], [-2.496, 2.074, -12.321], [-5.197, 3.49, -12.255], [0.141, 0.73, -12.26], [-3.102, 6.826, -11.739], [1.642, 4.164, -11.459], [-2.714, 4.935, -11.158], [-5.251, 6.412, -11.075], [-0.125, 3.725, -11.071], [-1.48, 4.262, -10.401], [-5.673, 6.065, -9.582], [-6.08, 3.873, -8.768], [1.965, 4.161, -8.49], [-1.971, 3.85, -8.204], [-7.955, 4.037, -7.176], [-4.067, 3.98, -7.122], [0.01, 4.004, -6.969], [-4.039, 6.025, -5.714], [0.043, 1.962, -5.638], [-0.017, 6.027, -5.621], [-2.001, 2.001, -4.245], [-2.001, 6.004, -4.245], [2.001, 2.001, -4.245], [-2.001, 4.002, -2.83], [-6.004, 4.002, -2.83], [2.001, 4.002, -2.83], [0.0, 0.0, -1.415], [0.0, 4.002, -1.415], [-4.002, 4.002, -1.415], [0.0, 2.001, 0.0], [0.0, 6.004, 0.0], [-4.002, 6.004, 0.0], [-2.001, 6.004, 1.415], [2.001, 2.001, 1.415], [-2.001, 2.001, 1.415], [-6.004, 4.002, 2.83], [2.001, 4.002, 2.83], [-2.001, 4.002, 2.83], [0.0, 4.002, 4.245], [-4.002, 4.002, 4.245], [0.0, 0.0, 4.245], [-0.003, 6.005, 5.664], [-4.005, 6.005, 5.666], [0.0, 1.998, 5.659], [-1.996, 2.026, 7.064], [-6.01, 5.97, 7.077], [-2.004, 6.019, 7.08], [2.016, 3.999, 8.426], [-2.049, 4.037, 8.503], [-5.974, 3.977, 8.556], [0.017, 4.088, 9.781], [-4.051, 7.896, 9.893], [-3.973, 4.063, 10.075], [0.079, 2.032, 10.99], [-0.073, 5.909, 11.426], [-3.892, 6.066, 11.552], [-1.915, 2.309, 12.231], [-5.296, 5.077, 13.249], [-0.112, 1.889, 13.379], [-1.601, 2.417, 13.796], [-6.79, 5.225, 13.922], [-4.513, 3.831, 13.998], [-3.483, 2.073, 14.45], [-6.604, 3.278, 14.714], [-1.786, 5.431, 15.109], [-4.526, 6.678, 15.078], [0.777, 4.088, 15.15], [1.581, 2.315, 15.653], [-1.294, 3.439, 15.684], [-3.755, 4.706, 15.651], [-3.44, 2.749, 16.455], [-5.856, 4.285, 16.445], [-0.439, 1.596, 16.379], [1.538, 4.982, 17.058], [-1.479, 6.258, 17.21], [-3.981, 7.576, 17.008], [-3.588, 5.528, 17.742], [1.951, 2.995, 17.763], [-0.532, 4.365, 17.612], [-2.605, 3.689, 18.229], [-5.637, 5.026, 18.515], [-0.133, 2.34, 18.4], [-7.754, 4.282, 19.107], [-2.187, 1.773, 19.168], [-4.638, 3.154, 18.991], [-2.771, 6.435, 19.61], [2.234, 3.758, 19.837], [-0.241, 5.084, 19.687], [0.122, 3.05, 20.464], [-2.376, 4.446, 20.333], [-4.792, 5.924, 20.323], [1.067, 1.168, 20.924], [-1.846, 2.573, 21.27], [-4.511, 3.895, 20.986], [-3.939, 1.873, 21.728], [-6.483, 3.197, 21.695], [-0.964, 0.685, 21.705], [0.982, 3.967, 22.263], [-1.982, 5.211, 22.391], [-4.598, 6.682, 22.435]]}}], "notes_on_the_results": {"notes": ["the relaxation of cell 2 stopped before it had settled, so those values aren't a fully relaxed interface's", "at this strain the contact's ideal crystal is unstable, and distorts in the cell as it does in the bulk; the interface energy is rough, since a thin film needn't distort just as that bulk does, and each 0.03 eV an atom between them is worth about 0.3 J/m², or 30% of a typical 1 J/m²", "a negative interface energy may mean that the two crystals gain by reacting, or may come from where a free chemical potential was put in its range. The barrier is that of the arrangements found, and another search could give a different one", "the search could add or remove atoms at the chemical potentials given, as if from a reservoir, and the interface energy includes what that gained; had the two crystals been their only source, with pure elements left over, the same cells would give 1.22 J/m², or less if those elements reacted in turn"]}, "run_times": ["structure search with the learned potential PET-MAD, 7 runs (105 to 221 atoms): 407 to 1,061 s each on 16 vCPUs (AMD EPYC, Intel Xeon).", "r²SCAN relaxation in our DFT code, 3 runs (105 to 219 atoms): 662 to 955 s each on 16 vCPUs (AMD EPYC, Intel Xeon).", "r²SCAN single point in our DFT code (219 atoms): 608 s on 60 vCPUs (AMD EPYC).", "r²SCAN single point in our DFT code, 2 runs (105 to 173 atoms): 145 to 270 s each on 16 vCPUs (AMD EPYC).", "r²SCAN single points of the bulk references in our DFT code (2 atoms): 4 s on 16 vCPUs (AMD EPYC).", "relaxation of the strained bulk contact with the learned potential PET-MAD, 3 runs (2 atoms): 12 to 13 s each on 4 vCPUs (Intel Xeon).", "relaxations of a shaken bulk supercell with the learned potential PET-MAD, 3 runs (48 to 96 atoms): 55 to 84 s each on 16 vCPUs (AMD EPYC).", "r²SCAN relaxation of a bulk supercell of the contact in our DFT code, 3 runs (48 to 96 atoms): 190 to 581 s each on 16 vCPUs (AMD EPYC, Intel Xeon).", "r²SCAN single point of a bulk supercell of the contact in our DFT code, 6 runs (48 to 96 atoms): 58 to 291 s each on 16 vCPUs (AMD EPYC, Intel Xeon)."]}